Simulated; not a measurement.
{"formula": "NaN3", "space_group": "R-3m", "property": "surface energy and band edges", "of": {"face": "(0 1 -1 2)", "termination": "N, with NaN at 0.45 Å beneath it as cut"}, "method": {"name": "r²SCAN on a slab, with HSE06 for the band edges that are marked so", "program": "dft", "known_error": "In our tests on ten faces, ionisation energies were on average 0.4 eV off in HSE06 and 0.8 in r²SCAN, and up to 1.1 and 1.7 too low (MgO), and seven faces' affinities 0.3 and 0.4 eV off on average, and up to 0.9 and 1.2; the surface energy is untested."}, "notes": ["The cut breaks 10.1 Na–N (2.49 Å) bonds per nm², for the two new faces together.", "The slab is bare and stoichiometric. A learned potential (PET-OMat) chose its cut and starting positions, from which r²SCAN relaxed it, with its middle held. A reconstruction may have been missed.", "The remaining notes are on the crystal's structure and ground state.", "r²SCAN makes azides too stable beside N₂. So an azide can seem stable though the real one would release energy by giving off N₂.", "The gap in r²SCAN is typically 20 to 30% too narrow, by our tests."], "caution": "Some of these results are doubtful; see the notes after them.", "values": {"surface_energy_J_per_m2": 0.17, "ionisation_energy_eV": 5.47, "electron_affinity_eV": 0.99, "ionisation_energy_hse06_eV": 6.0, "electron_affinity_hse06_eV": 0.66, "gap_at_face_eV": 4.48, "tensile_surface_stress_averaged_over_directions_N_per_m": -0.4, "outer_atoms_move_out_from_slab_middle_A": {"N": -0.26}}, "structure": {"cell": {"a": 3.61, "c": 15.251}, "sites": [["Na", "3a", 0, 0, 0], ["N", "3b", 0, 0, 0.5], ["N", "6c", 0, 0, 0.4231]], "relaxed_in": "r²SCAN", "starting_structure": "a measured one from the Crystallography Open Database", "slab": {"atoms": 28, "thickness_A": 20.2, "surface_cell": {"a": 3.61, "b": 5.49, "gamma": 90.0}}}, "ground_state": {"method": "r²SCAN", "program": "dft", "energy_above_hull_meV_per_atom": 0, "magnetic_order": "none"}, "notes_on_the_results": {"notes": ["The surface stress isn't converged with thickness: a thinner slab gives -0.8 N/m."]}, "run_times": {"this_property": ["The learned potential PET-OMat, first guess at the structure, which DFT may not use (4 atoms): 8 s on 4 vCPUs (AMD EPYC).", "The learned potential PET-OMat, screening and relaxations of candidate slabs, 3 runs (at most 128 atoms): from 58 s (1 face) to 5.9 min (13 faces) on 16 vCPUs (AMD EPYC), summing to 7.8 min.", "r²SCAN relaxation in a fixed cell (20 atoms, 15 k-points, cell with vacuum, 7 steps): 17 s on 4 vCPUs (Intel Xeon 6975P-C).", "r²SCAN relaxation in a fixed cell (28 atoms, 9 k-points, cell with vacuum, 5 steps): 5 s on 16 vCPUs (AMD EPYC).", "r²SCAN single point, 4 runs: from 4 s (4 atoms, 216 k-points) to 37 s (28 atoms, 16 k-points, cell with vacuum) on 4 vCPUs (Intel Xeon), summing to 58 s.", "r²SCAN relaxation in a fixed cell, 4 runs (cell with vacuum): from 7 s (28 atoms, 15 k-points, 8 steps) to 17 s (28 atoms, 15 k-points, 6 steps) on 16 vCPUs, summing to 42 s.", "r²SCAN single point, 6 runs: from 8 s (4 atoms, 240 k-points) to 40 s (28 atoms, 24 k-points, cell with vacuum) on 4 vCPUs (Intel Xeon), summing to 2.2 min.", "r²SCAN single point, 2 runs (40 atoms, cell with vacuum): 8 s (16 k-points) and 12 s (24 k-points) on 16 vCPUs (AMD EPYC).", "r²SCAN single point with band energies, 3 runs (cell with vacuum): from 7 s (28 atoms, 24 k-points, bands at 33 k-points) to 17 s (40 atoms, 16 k-points, bands at 29 k-points) on 16 vCPUs (AMD EPYC), summing to 40 s.", "r²SCAN single point with band energies, 2 runs (4 atoms, bands at 1 k-point): 4 s (108 k-points) and 4 s (196 k-points) on 4 vCPUs (Intel Xeon).", "HSE06 single point with band energies (4 atoms, 108 k-points, bands at 2 k-points): 4 s on 16 vCPUs (AMD EPYC).", "HSE06 single point, 3 runs (cell with vacuum): from 15 s (28 atoms, 8 k-points) to 22 s (28 atoms, 6 k-points) on 16 vCPUs, summing to 56 s.", "Together these used 3.1 vCPU-hours.", "These runs were for 3 cuts of its faces together."]}}